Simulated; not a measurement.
{"formula": "K7N12Cl", "space_group": "R-3", "property": "plasma frequency and Fermi velocity", "method": {"name": "r²SCAN", "program": "The DFT code and BoltzTraP2 26.3.1", "known_error": "In our tests on 28 metals, its plasma frequencies missed the measured ones by 13% in the median and were mostly too high, most of all in the magnets Fe and FeSn, at 1.7 and 2.6 times the measured."}, "notes": ["BoltzTraP2 interpolated the bands from 1722 irreducible k-points. The sums over the Fermi surface are at 300 K, without spin–orbit coupling. The plasma frequency is Drude's, unscreened. All electrons are taken to have one mean free path λ, which isn't calculated. Correlations that make electrons heavier are left out.", "These are the figures of the magnetic order that is given, and can change much with that order.", "The remaining notes are on the crystal's structure and ground state.", "r²SCAN can give a metal moments that are too large, or that the real one lacks, and can choose the wrong order."], "caution": "The crystal's structure or ground state is in some doubt; see the notes after the results.", "values": {"plasma_frequency_eV": 1.16, "rms_fermi_velocity_1e5_m_per_s": 1.66, "resistivity_times_mean_free_path_1e-16_ohm_m2": 63.8, "lowest_plasma_frequency_eV": 0.84, "highest_plasma_frequency_eV": 1.29, "resistivity_times_mean_free_path_along_best_axis_1e-16_ohm_m2": 53.1, "resistivity_times_mean_free_path_along_worst_axis_1e-16_ohm_m2": 107, "spin_polarisation_of_current_percent": 100}, "structure": {"cell": {"a": 11.463, "c": 11.065}, "sites": [["K", "3a", 0, 0, 0], ["K", "18f", 0.0631, 0.2466, 0.6487], ["N", "18f", 0.0103, 0.2379, 0.1381], ["N", "18f", 0.0806, 0.2253, 0.207], ["Cl", "3b", 0, 0, 0.5]], "relaxed_in": "r²SCAN", "starting_structure": "a calculated one from the Alexandria database"}, "ground_state": {"method": "r²SCAN", "program": "dft", "energy_above_hull_meV_per_atom": 44, "magnetic_order": "ferromagnetic", "kind_of_order_is_decided_in_this_method": false}, "notes_on_the_results": {"notes": ["The plasma frequency is 1.29 eV in the ab plane and 0.84 along c, with a root mean square of 1.16.", "The resistivity times λ is 53.1 × 10⁻¹⁶ Ω m² in the ab plane and 107 along c, with a harmonic mean of 63.8.", "The mean plasma frequency is 1.16 eV for the majority spin and 0.01 eV for the minority spin, which add in squares. In these sums the two spins have 0.39 and 0.00 states per eV and atom. With one relaxation time, the current's spin polarisation is 100%, in favour of the majority spin.", "The remaining notes are on the crystal's structure and ground state.", "The magnetic order is undecided, since the lowest states are too close to rank with confidence."]}, "run_times": {"this_property": ["r²SCAN single point with band energies, 10 runs (20 atoms, 250 k-points, spin-polarised): from 37 s (bands at 96 k-points) to 2.6 min (bands at 861 k-points) on 16 vCPUs (Intel Xeon), summing to 16 min.", "BoltzTraP2, band interpolation and Boltzmann transport, 5 runs (20 atoms, 15 bands): from 3 s (32 irreducible k-points) to 15 s (1,722 irreducible k-points) on 4 vCPUs (Intel Xeon), summing to 30 s.", "Together these used 4.3 vCPU-hours."]}}